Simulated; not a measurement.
{"formula": "NaCuO", "space_group": "I4/mmm", "property": "Seebeck coefficient against doping and temperature", "of": {"carriers": "electrons"}, "method": {"name": "Boltzmann equation at a constant relaxation time, on r²SCAN's bands with spin–orbit coupling", "program": "The DFT code and BoltzTraP2 26.3.1", "known_error": "In our only tests with gaps over 1 eV in r²SCAN, on three oxides and TiCoSb, whose gaps reach 2.2 eV, it fell short of all 14 measured coefficients, typically by a third."}, "notes": ["BoltzTraP2 interpolated the bands from 91 k-points that symmetry leaves distinct, and misses further points near the edges by about 2 meV.", "Each mass is that of one parabolic band with as many electrons and the same conductivity or Seebeck coefficient.", "The values without an axis are for grains of all orientations side by side.", "While one sign of carrier conducts, the coefficient depends on how the relaxation time changes with energy, and not on its length. The second set of values has scattering in proportion to the density of states, which in doped crystals missed measurements by more, nearly always falling short, and sometimes had the wrong sign.", "The highest power factor is sought among the dopings of 10¹⁷ to 10²¹ per cm³ that give the coefficient the carriers' own sign, and leave the Fermi level within 0.5 eV of the gap.", "Doping only moves the Fermi level in the static crystal's bands, which is crude at 10²¹ per cm³. Phonon drag and polarons are left out, and whether the crystal can be so doped or so heated isn't calculated.", "The remaining notes are on the crystal's structure and ground state.", "r²SCAN puts Cu's and Ag's filled d levels too high, so such a compound's gap is typically 0.8 to 1.5 eV too narrow, and can close."], "caution": "Some of these results are doubtful; see the notes after them.", "structure": {"cell": {"a": 8.748, "c": 4.665}, "sites": [["Na", "8i", 0.3268, 0, 0], ["Cu", "8h", 0.3511, 0.3511, 0], ["O", "8j", 0.2052, 0.5, 0]], "relaxed_in": "r²SCAN", "starting_structure": "a measured one from the Crystallography Open Database"}, "values": {"net_doping_per_cm3": [1e+18, 1e+19, 1e+20, 1e+21], "seebeck_coefficient_microvolt_per_K": {"300 K": [-518, -326, -169, -53], "600 K": [-646, -448, -259, -95], "900 K": [-700, -502, -307, -124]}, "seebeck_coefficient_with_scattering_by_density_of_states_microvolt_per_K": {"300 K": [-413, -221, -74, -39], "600 K": [-545, -349, -173, -66], "900 K": [-622, -425, -237, -89]}, "seebeck_coefficient_by_axis_microvolt_per_K": {"a": {"300 K": [-516, -324, -168, -53], "600 K": [-644, -446, -258, -93], "900 K": [-697, -499, -304, -119]}, "c": {"300 K": [-537, -345, -180, -60], "600 K": [-659, -461, -270, -114], "900 K": [-722, -524, -329, -154]}}, "conductivity_over_relaxation_time_1e18_per_ohm_m_s": {"300 K": [0.038, 0.38, 3.5, 29], "600 K": [0.033, 0.33, 3.2, 28], "900 K": [0.03, 0.3, 2.9, 26]}, "conductivity_over_relaxation_time_by_axis_1e18_per_ohm_m_s": {"a": {"300 K": [0.051, 0.51, 4.7, 38], "600 K": [0.043, 0.43, 4.2, 36], "900 K": [0.039, 0.38, 3.8, 33]}, "c": {"300 K": [0.012, 0.12, 1.3, 11], "600 K": [0.012, 0.12, 1.2, 11], "900 K": [0.012, 0.12, 1.2, 11]}}, "undoped_seebeck_coefficient_microvolt_per_K": {"900 K": -847}, "undoped_seebeck_coefficient_with_scattering_by_density_of_states_microvolt_per_K": {"900 K": -934}, "undoped_seebeck_coefficient_by_axis_microvolt_per_K": {"a": {"900 K": -915}, "c": {"900 K": -489}}, "undoped_conductivity_over_relaxation_time_1e18_per_ohm_m_s": {"900 K": 0.00066}, "undoped_conductivity_over_relaxation_time_by_axis_1e18_per_ohm_m_s": {"a": {"900 K": 0.00083}, "c": {"900 K": 0.00031}}, "undoped_carriers_of_each_sign_per_cm3": {"900 K": 2e+16}, "fermi_level_above_the_conduction_band_bottom_eV": {"300 K": [-0.08, -0.02, 0.06, 0.21], "600 K": [-0.24, -0.12, 0.01, 0.2], "900 K": [-0.42, -0.24, -0.06, 0.18]}, "conductivity_mass_in_electron_masses": {"300 K": [0.73, 0.74, 0.8, 0.98], "600 K": [0.86, 0.86, 0.88, 1.0], "900 K": [0.95, 0.95, 0.97, 1.1]}, "seebeck_mass_in_electron_masses": {"300 K": [1.2, 1.3, 1.6, 1.8], "600 K": [1.6, 1.6, 1.7, 1.7], "900 K": [1.7, 1.7, 1.7, 1.6]}, "highest_power_factor_over_relaxation_time_1e10_W_per_m_K2_s": {"300 K": 12, "600 K": 30, "900 K": 43}, "doping_at_that_power_factor_per_cm3": {"300 K": 3e+20, "600 K": 4e+20, "900 K": 6e+20}, "seebeck_coefficient_at_that_power_factor_microvolt_per_K": {"300 K": -112, "600 K": -149, "900 K": -165}, "gap_of_these_bands_eV": 1.65}, "ground_state": {"method": "r²SCAN", "program": "dft", "energy_above_hull_meV_per_atom": 0, "magnetic_order": "none"}, "notes_on_the_results": {"notes": ["The bands have a gap of 1.65 eV, against a gap of 1.67 eV without spin–orbit coupling.", "Within 0.3 eV of their bottom, the conduction bands have minima at Γ (one valley) and at a point near k = (0.01, 0, 0.49) (2 valleys, 0.06 eV higher). Here k is in the reciprocal axes of the conventional cell. Valleys with a barrier of under 15 meV between them count as one.", "The undoped values hang on the gap, and the coefficient above all on the assumption that electrons and holes have the same relaxation time. At 900 K they hold only for a perfect crystal, since a real one's defects can outnumber so few carriers. At 900 K the coefficient can be tens of μV/K off, since the sums count no state over 18 kT from the Fermi level. At 300 and 600 K the gap is too wide for the sums to give them."]}, "run_times": {"this_property": ["r²SCAN+SOC single point with band energies, 3 runs (12 atoms, 48 k-points): from 4 s (bands at 16 k-points) to 20 s (bands at 71 k-points) on 16 vCPUs, summing to 33 s.", "BoltzTraP2, band interpolation and Boltzmann transport (12 atoms, 10 bands, 91 irreducible k-points): 8 s on 4 vCPUs (AMD EPYC).", "BoltzTraP2, band interpolation and search for valleys (12 atoms, 10 bands, 91 irreducible k-points): 5 s on 4 vCPUs (AMD EPYC).", "Together these used 9.7 vCPU-minutes."]}}